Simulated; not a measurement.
{"capacitor": "A film of polar (Pca2₁) Hf₀.₅Zr₀.₅O₂ (001), 4 cation planes thick, at the polar bulk's lattice, between Ni(001) electrodes", "model": "It's a periodic stack at 0 K, which starts as one domain with abrupt, coherent interfaces, though the search may move their outermost anions. One slab of the electrode joins the film's top to the next image's bottom, which shorts the capacitor. The cell's area is 52.8 Å², each plane has 4 of the film's cations, and the electrodes are strained onto it. The alloy is one ordered arrangement, with the same composition in every layer, so its gap can differ from a random alloy's. Unless a change is named, the film starts stoichiometric, with each face ending in half of a plane of O, one for each outermost cation. Polarisation is counted from the cubic fluorite's, with every O kept between its two planes of cations.", "method": "Plane-wave PAW DFT in VASP 6.6.1 at 520 eV, with 4 irreducible k-points, Gaussian smearing of 0.15 eV and collinear spin. For each face the learned potential PET-MAD proposed structures, from a basin-hopping search of the registry and the outermost atoms' places, at one orientation of the electrode. Where it found several low ones, they were ranked by three DFT steps each, in a film of 6 cation planes whose middle was held as in the bulk. The whole stack's atoms and its third cell vector were then relaxed in r²SCAN+rVV10, with PET-MAD proposing the steps. Every other method is a single point on that structure. A barrier is the distance from the Fermi level to the film's band edge, extrapolated to its outermost cations along the straight line of the electrostatic potential at its middle's atoms, whose slope is the field. In a polar (001) fluorite that line is fitted with a tail from each face, which falls to 31% a plane, so its field is the one that the middle would have without the faces' distortions. r²SCAN+rVV10's edges are those of a crystal that repeats the film's middle, on a Γ-centred mesh and without spin–orbit coupling. Each other method's edges are those, moved by its difference from r²SCAN+rVV10 in the bulk. r²SCAN+rVV10, PBEsol, LDA and RPBE, whose gaps are too small, are each self-consistent in the whole stack. The values with HSE06's edges keep r²SCAN+rVV10's potential and Fermi level in the stack. The polarisation is the Berry phase of the crystal that repeats the middle, and the displacement field adds the electrons' response to the film's field, by PBEsol's optical permittivity. A layer's offset is null where it lacks a fifth or more of the bulk's anions. A contact is a pair within 1.2 times the sum of its covalent radii, and isn't a bond where anions lie between two metals.", "known_errors": "These ideal interfaces miss our marks against measured ones, which are rough, oxidised and full of defects. Our 52 barriers with HSE06's edges are a mean of 0.6 eV (28%) off, counting three that we couldn't calculate as wholly wrong, and their changes between electrodes 0.47 eV (94%), with 71% of signs right. In GaN the Fermi level always came out too near the valence band, by up to 1.2 eV. In our own tests, HSE06 in the whole stack differed from its edges alone by a mean of 0.15 eV, and by up to 0.7 (25%). An electrode twice as thick moved two stacks' barriers by up to 0.07 eV (3%), and Quantum ESPRESSO matched VASP's PBEsol barriers to a mean of 0.01 eV (under 1%). The barriers' changes on switching also miss our mark. Eight are a mean of 0.7 eV (130%) from measured ones, which is worse than guessing no change. SrRuO₃'s screening length on BaTiO₃ is 2.1 and 3.4 times two measured ones. An electrode twice as thick moved two stacks' changes by 0.05 eV (14 and 10%). Faces of nearly the same energy can have very different barriers, and the search can miss a lower one. Between HfO₂, Hf₀.₅Zr₀.₅O₂ and ZrO₂ on one electrode, beyond the usual shift between those films, 30% of the barriers differed by over 0.25 eV (14% of their mean), and the worst by 2.5 eV, which can reverse the change on switching. So such a difference may come from the face that was found, and not from the film or electrode.", "numerical_checks": "The relaxation took 5 DFT points, and left a largest force of 0.015 eV/Å.", "doubts": ["Some of these results are doubtful; see the notes after them."], "the_film's_bulk": {"lattice": "stress-free", "atoms_in_its_cell": 12, "that_cell's_r²SCAN+rVV10_edges_A": [5.245, 5.035, 5.057], "angles_deg": [90.0, 90.0, 90.0], "gaps_eV": {"r²SCAN+rVV10": 4.59, "PBEsol": 4.03, "LDA": 3.97, "RPBE": 4.14, "TASK": 5.33, "HSE06": 5.75}, "the_polar_phase's_r²SCAN+rVV10_polarisation_across_the_film_uC_per_cm2": 54.7, "its_PBEsol_optical_permittivity": 5.22}, "the_electrodes": {"crystal": "fcc Ni", "face": "Ni(001)", "r²SCAN+rVV10_bulk_a_b_c_A": [3.469, 3.469, 3.469], "principal_strains_to_fit_the_film_percent": [0.8, -3.2], "atomic_planes": 6, "atoms_in_its_first_plane": {"Ni": 9}}, "polarised_upwards": {"outcome": "It stays polar, with 119% of the bulk's polarisation across its middle.", "between_the_outermost_cation_planes_A": 7.41, "r²SCAN+rVV10_in_the_middle": {"upward_polarisation_of_its_structure_at_no_field_uC_per_cm2": 65.3, "strain_across_the_film_percent": -1.9}, "r²SCAN+rVV10_cation_planes_from_the_bottom": {"height_A": [0.0, 2.5, 5.0, 7.41], "cations'_offset_above_their_layer's_anions_A": [null, 0.33, 0.36, null], "that_offset_in_the_bulk_A": [0.29, 0.29, 0.29, 0.29], "states_at_the_Fermi_level_per_eV_and_cation": [0.036, 0.0025, 0.0045, 0.072], "cations'_mean_Bader_charge_e": [2.58, 2.67, 2.67, 2.41]}, "r²SCAN+rVV10_interfaces": {"bottom": {"outermost_cations_to_the_electrode's_first_plane_A": 2.78, "that_plane's_buckling_A": 0.35, "outermost_non-metals'_heights_beyond_those_cations_A": {"O": [1.25, 1.26, 1.26, 1.3]}, "contacts_from_the_film_to_the_electrode": [{"pair": "O–Ni", "per_nm2": 15.1, "shortest_and_mean_A": [1.87, 1.96]}, {"pair": "Hf–Ni", "per_nm2": 9.5, "shortest_and_mean_A": [2.76, 3.16]}, {"pair": "Zr–Ni", "per_nm2": 11.4, "shortest_and_mean_A": [2.89, 3.24]}], "Bader_charge_of_the_electrode's_nearer_half_e_per_nm2": 2.32, "outermost_non-metals'_mean_Bader_charges_e": {"O": -1.22}, "mean_moment_in_the_electrode's_first_plane_muB": 0.79, "search": "PET-MAD relaxed 192 structures, and DFT tried 4. In J/m² over the chosen one they had 0.07, 0.00, 0.04, 0.04 in r²SCAN+rVV10, roughly, and -0.00, 0.00, 0.02, 0.04 on PET-MAD."}, "top": {"outermost_cations_to_the_electrode's_first_plane_A": 2.27, "that_plane's_buckling_A": 0.49, "outermost_non-metals'_heights_beyond_those_cations_A": {"O": [0.13, 0.24, 0.3, 0.55]}, "contacts_from_the_film_to_the_electrode": [{"pair": "O–Ni", "per_nm2": 9.5, "shortest_and_mean_A": [1.98, 2.03]}, {"pair": "Hf–Ni", "per_nm2": 13.3, "shortest_and_mean_A": [2.54, 2.85]}, {"pair": "Zr–Ni", "per_nm2": 20.8, "shortest_and_mean_A": [2.55, 3.12]}], "Bader_charge_of_the_electrode's_nearer_half_e_per_nm2": -1.33, "outermost_non-metals'_mean_Bader_charges_e": {"O": -1.26}, "mean_moment_in_the_electrode's_first_plane_muB": 0.63, "search": "PET-MAD relaxed 192 structures, and DFT tried 4. In J/m² over the chosen one they had 0.00, 0.01, 0.01, 0.33 in r²SCAN+rVV10, roughly, and 0.00, 0.01, 0.02, 0.23 on PET-MAD."}}, "r²SCAN+rVV10_structure": {"formula": "O32Zr8Hf8Ni54", "cell_A": [[5.247, 5.035, 0.0], [-5.244, 5.035, 0.0], [-1.252, 3.317, 21.292]], "only_these_atoms_are_printed": "those from 0.7 Å inside the outermost cations' planes to 3.7 Å outside", "atoms_x_y_z_A": "Ni -0.25 1.23 -2.90; Ni 1.51 6.27 -2.86; Ni -2.02 6.29 -2.85; Ni -1.99 2.81 -2.80; Ni 3.24 4.69 -2.78; Ni 1.47 2.82 -2.78; Ni -3.74 4.70 -2.76; Ni -0.27 4.62 -2.70; Ni -0.24 7.86 -2.55; O 1.08 3.93 -1.30; O -1.50 3.79 -1.26; O 3.76 3.73 -1.26; O 1.03 8.73 -1.25; Zr 2.43 2.65 -0.03; Zr 2.48 7.69 -0.02; Hf -0.17 9.90 0.00; Hf -0.17 4.87 0.05; O 3.32 5.92 0.57; O -1.92 5.95 0.58; O 0.68 1.60 0.59; O 0.71 6.63 0.62; Hf 0.17 2.59 7.35; Zr -2.52 5.09 7.43; Hf 0.20 7.52 7.43; Zr 2.85 4.96 7.44; O -3.09 7.06 7.54; O -0.46 0.72 7.65; O 2.07 6.79 7.71; O -0.60 5.70 7.96; Ni 1.95 2.73 9.43; Ni 0.32 4.53 9.47; Ni 0.09 0.97 9.56; Ni 1.99 6.36 9.64; Ni -1.41 6.30 9.72; Ni -1.46 2.92 9.74; Ni -3.22 4.55 9.83; Ni 3.62 4.43 9.83; Ni 0.25 8.04 9.91"}}, "notes_on_the_results": {"doubts": ["The film is too thin to have a bulk-like middle, so no barrier or field is given, and its polarisation is rough."]}, "run_times": ["r²SCAN+rVV10 relaxation of the film's bulk crystal in VASP (12 atoms): 974 s on 32 vCPUs (AMD EPYC).", "r²SCAN+rVV10, PBEsol, LDA, RPBE, TASK band edges of the film's bulk crystal in VASP (12 atoms): 110 s on 32 vCPUs (AMD EPYC).", "HSE06 band edges of the film's bulk crystal in VASP (12 atoms): 2,856 s on 32 vCPUs (AMD EPYC).", "r²SCAN+rVV10 Berry phases and PBEsol optical permittivity of the film's bulk crystal in VASP (12 atoms): 1,084 s on 32 vCPUs (AMD EPYC).", "r²SCAN+rVV10 relaxation of an electrode's bulk crystal in VASP (4 atoms): 412 s on 16 vCPUs (AMD EPYC).", "search for an interface's structure with the learned potential PET-MAD, 2 runs (102 atoms): 601 to 610 s each on 32 vCPUs (AMD EPYC).", "first relaxation of a capacitor with the learned potential PET-MAD, 8 runs (102 to 126 atoms): 13 to 27 s each on 8 vCPUs (AMD EPYC, Intel Xeon).", "r²SCAN+rVV10 relaxation of a capacitor in VASP, with steps from PET-MAD, 8 runs (102 to 126 atoms): 5,334 to 10,553 s each on 32 vCPUs (AMD EPYC, Intel Xeon).", "r²SCAN+rVV10 single point of a capacitor in VASP, with Bader charges by critic2 (102 atoms): 1,688 s on 32 vCPUs (Intel Xeon).", "PBEsol, LDA, RPBE single points of a capacitor in VASP (102 atoms): 2,375 s on 32 vCPUs (Intel Xeon).", "PBEsol single point of a capacitor in VASP (102 atoms): 1,411 s on 32 vCPUs (AMD EPYC).", "single points of a capacitor in VASP, with no result: 3,000 s on 32 vCPUs (AMD EPYC).", "r²SCAN+rVV10 band edges and Berry phase of a crystal that repeats the film's middle in VASP (12 atoms): 120 s on 32 vCPUs (AMD EPYC)."]}